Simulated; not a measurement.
{"material": "Hf0.5Zr0.5O2 with Y on 6.25% of the cation sites and compensating vacancies on 1.56% of the O sites, as a (001) film at -3% biaxial strain", "series": ["Hf0.5Zr0.5O2 with 2 X on cation sites and 1 anion vacancy, in a cell of 32 formula units, as a (001) film at -3% strain: the element X changes", "Hf0.5Zr0.5O2 with 2 Y on cation sites and 1 anion vacancy, in a cell of 32 formula units, as a (001) film: the strain changes", "Fluorite oxides with 2 Y on cation sites and 1 anion vacancy, in a cell of 32 formula units, as a (001) film at -3% strain: the host changes"], "method": "Plane-wave PAW DFT in our DFT code, with static nuclei, in a neutral periodic cell of 32 formula units, Hf15Zr15Y2O63. Structures were searched with the learned potential PET-MAD, which also proposed the steps, and relaxed on r²SCAN+rVV10's forces at the k-point (¼, ¼, ¼). Values in r²SCAN, PBEsol and LDA are each relaxed again in that functional, on its own lattice, and HSE06's are single points on the r²SCAN+rVV10 structures. Energies, gaps and charges are taken on four k-points that include Γ, after a search for lower electronic states, which also tries spin in the main method, and in the others if the gap is narrow. A gap is between the last filled and the first empty level there, a defect's included. The smooth cutoff is centred at 570 eV, or 510 eV in HSE06. The film is a bulk cell with no surfaces, whose plane is held at this strain from the same composition's stress-free polar phase (positive is tensile). It can stretch and shear out of that plane. The polar phase's long axis is a, its polar and spacer layers alternate along b, and its polar axis is c. Space groups are those of the pure oxides. The starting state was tested for a plateau by relaxing its atoms further, towards 0.001 eV/Å, and then its cell if they moved, and any fall of over 0.5 meV per formula unit was kept. The reversed states and any minimum on a route weren't tested so. The cations are in one fixed quasi-random arrangement. Coordinations are Hoppe's effective ones, with their weighted bond lengths. The dopants' and vacancies' sites aren't searched again in the reversed state, so it can differ in energy. Uniform reversal is a climbing elastic band on which the rows of anions along c are held in step, as is the ions' net shift along a and b. The atoms are otherwise free. A barrier is its top over the starting state. That top wasn't tested for a second unstable direction, so a lower way may lie beside it. The polarisation is half the charge that a reversal moves along c, by Berry phases. Those phases, and the images' and the reversed state's energies, are at (¼, ¼, ¼). The steepest slope is the field along c at which the band's own path would run downhill throughout. Nothing is relaxed in a field, so it only estimates the intrinsic coercive field. Real films switch by nuclei and moving walls, at lower fields. The free path holds no atoms, and its barrier depends on the cell's size. It was searched with PET-MAD, on which its way between the saddles rests. The other methods have only the saddle that is highest in the main one.", "known_errors": ["The checks against measurements give mean differences, for r²SCAN+rVV10 unless another method is named. Our marks were set beforehand. A value's is in brackets, and changes between compositions or stresses have to be within 50% of their size, with 80% going the right way.", "The polarisation by the tetragonal route, against spontaneous ones inferred from Y-doped HfO2 films: 12% off on 3 values (mark 20%). This met our marks.", "That polarisation, against √3 times the remanent one of (111) HfO2 films with Ce, Y or Zr: 2.1 times as large on 5 values (mark 20%); the changes are 46% off; 2 of 2 go the right way. This missed our marks. A remanent value counts only the part of a film that is polar and switches.", "The steepest slope of a uniform reversal's energy against its polarisation, on the route where it's least, against the coercive fields along c of (111) HfO2 films with Ce, Y or Zr: 7.7 times as large on 5 values (mark 50%). This missed our marks. Films switch by nuclei and moving walls.", "Barriers have no measured values. Other dopants weren't checked, nor the effects of vacancies or strain.", "VASP's r²SCAN+rVV10 differs by 4% on 22 barriers (of 74 meV per formula unit on average).", "In undoped crystals, on 24 barriers (of 106 meV per formula unit on average), the differences from the RPA are 5% for r²SCAN+rVV10, 7% for r²SCAN, 5% for PBEsol, 9% for LDA and 12% for HSE06.", "The free path is searched twice, the second time harder, and the lower sound one is kept. ", "Our DFT code warns that the Berry phases' mesh is coarse, but 2×2×4 k-points changed 15 polarisations by 0.3% at most.", "Another quasi-random arrangement of the dopants changed 48 uniform barriers by 11% on average, and 37 meV per formula unit at most."], "doubts": ["Some of these results are doubtful; see the notes after them."], "starting_state": {"r²SCAN+rVV10": {"a_b_c_A": [5.104, 4.903, 5.199], "angles_deg": [89.6, 90.0, 90.0], "volume_per_cation_site_A3": 32.53, "by_element": {"Y": {"coordination": 6.3, "bond_A": 2.232, "bader_charge_e": 2.23}, "Hf": {"coordination": 6.7, "bond_A": 2.107, "bader_charge_e": 2.72}, "Zr": {"coordination": 6.7, "bond_A": 2.119, "bader_charge_e": 2.68}, "O": {"coordination": 3.4, "bond_A": 2.115, "bader_charge_e": -1.35}}, "mean_anion_shifts_from_fluorite_A": {"tetragonal_along_a": 0.328, "polar_along_c": 0.29, "antipolar_along_c": 0.29}, "mean_stress_in_the_plane_GPa": -15.0}, "gap_eV": {"r²SCAN+rVV10": 3.79, "HSE06": 4.9}}, "uniform_reversal": {"by the tetragonal structure": {"motion": "The threefold oxygens go back through their fluorite sites, and the same layers end polar.", "barrier_meV_per_formula_unit": {"r²SCAN+rVV10": 48.3, "r²SCAN": 49.2, "PBEsol": 43.2, "LDA": 35.8, "HSE06": 43.8}, "polarisation_uC_per_cm2": {"r²SCAN+rVV10": 56.9, "r²SCAN": 55.8, "PBEsol": 57.2, "LDA": 57.5}, "steepest_slope_as_a_field_there_and_back_MV_per_cm": {"r²SCAN+rVV10": [10.7, 8.4], "r²SCAN": [10.7, 8.3], "PBEsol": [10.1, 7.7], "LDA": [9.1, 8.2]}, "reversed_state's_energy_meV_per_formula_unit": {"r²SCAN+rVV10": 20.0, "r²SCAN": 19.6, "PBEsol": 18.1, "LDA": 17.9}, "r²SCAN+rVV10": {"band": "It began as a straight one by the undistorted tetragonal structure, since a band by way of the relaxed tetragonal minimum was higher.", "anions'_mean_travel_against_the_cations_A": 0.567, "effective_charge_of_an_anion_over_that_travel_e": -2.07, "images": {"charge_switched_uC_per_cm2": [0.0, 6.7, 13.6, 21.2, 29.0, 41.4, 55.7, 69.9, 80.1, 88.0, 98.8, 106.8, 113.8], "energy_meV_per_formula_unit": [0.0, 6.4, 20.9, 34.8, 40.1, 31.0, 19.4, 29.7, 43.4, 48.0, 39.4, 26.0, 20.0], "largest_force_left_eV_per_A": 0.03}}, "top": {"r²SCAN+rVV10": {"a_b_c_A": [5.104, 4.903, 5.185], "angles_deg": [91.0, 90.1, 90.0], "volume_per_cation_site_A3": 32.44, "by_element": {"Y": {"coordination": 6.8, "bond_A": 2.236, "bader_charge_e": 2.23}, "Hf": {"coordination": 6.6, "bond_A": 2.108, "bader_charge_e": 2.72}, "Zr": {"coordination": 6.6, "bond_A": 2.124, "bader_charge_e": 2.69}, "O": {"coordination": 3.4, "bond_A": 2.122, "bader_charge_e": -1.36}}, "mean_anion_shifts_from_fluorite_A": {"tetragonal_along_a": 0.256, "polar_along_c": -0.139, "antipolar_along_c": -0.11}, "mean_stress_in_the_plane_GPa": -15.5}, "gap_eV": {"r²SCAN+rVV10": 4.07, "HSE06": 5.19}}}, "with the layers changing roles": {"motion": "The spacer layers turn polar as the polar ones turn into spacers. Halfway is the Pbcn structure, or the tetragonal one where the antipolar shift vanishes.", "barrier_meV_per_formula_unit": {"r²SCAN+rVV10": 55.0, "r²SCAN": 54.9, "PBEsol": 49.6, "LDA": 44.4, "HSE06": 49.4}, "polarisation_uC_per_cm2": {"r²SCAN+rVV10": 57.8, "r²SCAN": 56.2, "PBEsol": 57.2, "LDA": 57.8}, "steepest_slope_as_a_field_there_and_back_MV_per_cm": {"r²SCAN+rVV10": [10.9, 8.6], "r²SCAN": [10.8, 8.5], "PBEsol": [9.9, 7.8], "LDA": [11.4, 8.6]}, "reversed_state's_energy_meV_per_formula_unit": {"r²SCAN+rVV10": 26.1, "r²SCAN": 25.8, "PBEsol": 25.6, "LDA": 26.7}, "antipolar_shift_near_halfway_A": {"r²SCAN+rVV10": 0.01, "r²SCAN": 0.01, "PBEsol": 0.01, "LDA": 0.01}, "r²SCAN+rVV10": {"anions'_mean_travel_against_the_cations_A": 0.576, "effective_charge_of_an_anion_over_that_travel_e": -2.07, "images": {"charge_switched_uC_per_cm2": [0.0, 5.1, 10.4, 15.9, 21.6, 28.3, 35.4, 43.4, 53.1, 65.4, 73.5, 80.7, 88.3, 93.6, 99.6, 105.0, 110.3, 115.5], "energy_meV_per_formula_unit": [0.0, 4.1, 14.0, 26.0, 35.7, 40.8, 38.2, 29.1, 19.6, 26.2, 40.3, 51.0, 55.0, 53.6, 47.3, 38.0, 29.7, 26.1], "largest_force_left_eV_per_A": 0.07}}, "top": {"r²SCAN+rVV10": {"a_b_c_A": [5.104, 4.903, 5.188], "angles_deg": [90.0, 90.6, 90.0], "volume_per_cation_site_A3": 32.46, "by_element": {"Y": {"coordination": 6.9, "bond_A": 2.246, "bader_charge_e": 2.23}, "Hf": {"coordination": 6.6, "bond_A": 2.106, "bader_charge_e": 2.72}, "Zr": {"coordination": 6.7, "bond_A": 2.122, "bader_charge_e": 2.69}, "O": {"coordination": 3.4, "bond_A": 2.12, "bader_charge_e": -1.36}}, "mean_anion_shifts_from_fluorite_A": {"tetragonal_along_a": 0.259, "polar_along_c": -0.14, "antipolar_along_c": 0.132}, "mean_stress_in_the_plane_GPa": -15.8}, "gap_eV": {"r²SCAN+rVV10": 4.02, "HSE06": 5.14}}}, "across the cation planes": {"motion": "The threefold oxygens go on through a plane of cations, by the Pbcm structure. That moves charge the opposite way to the other two routes.", "barrier_meV_per_formula_unit": {"r²SCAN+rVV10": 114.0, "r²SCAN": 123.1, "PBEsol": 113.6, "LDA": 113.5, "HSE06": 135.4}, "polarisation_uC_per_cm2": {"r²SCAN+rVV10": 65.4, "r²SCAN": 66.0, "PBEsol": 65.8, "LDA": 67.1}, "steepest_slope_as_a_field_there_and_back_MV_per_cm": {"r²SCAN+rVV10": [18.0, 15.9], "r²SCAN": [18.1, 16.7], "PBEsol": [17.9, 16.4], "LDA": [19.4, 17.4]}, "reversed_state's_energy_meV_per_formula_unit": {"r²SCAN+rVV10": 2.3, "r²SCAN": 2.4, "PBEsol": 2.2, "LDA": 2.0}, "r²SCAN+rVV10": {"anions'_mean_travel_against_the_cations_A": 0.695, "effective_charge_of_an_anion_over_that_travel_e": -1.94, "images": {"charge_switched_uC_per_cm2": [0.0, 4.5, 12.0, 22.2, 36.0, 50.2, 65.2, 85.6, 104.4, 119.0, 130.8], "energy_meV_per_formula_unit": [0.0, 3.0, 22.2, 59.0, 97.4, 113.6, 84.8, 97.4, 64.7, 19.2, 2.3], "largest_force_left_eV_per_A": 0.06}}, "top": {"r²SCAN+rVV10": {"a_b_c_A": [5.104, 4.903, 5.185], "angles_deg": [89.9, 90.0, 90.0], "volume_per_cation_site_A3": 32.44, "by_element": {"Y": {"coordination": 5.9, "bond_A": 2.237, "bader_charge_e": 2.22}, "Hf": {"coordination": 6.2, "bond_A": 2.098, "bader_charge_e": 2.7}, "Zr": {"coordination": 6.3, "bond_A": 2.116, "bader_charge_e": 2.67}, "O": {"coordination": 3.1, "bond_A": 2.103, "bader_charge_e": -1.35}}, "mean_anion_shifts_from_fluorite_A": {"tetragonal_along_a": 0.375, "polar_along_c": 0.56, "antipolar_along_c": 0.57}, "mean_stress_in_the_plane_GPa": -9.9}, "gap_eV": {"r²SCAN+rVV10": 3.66, "HSE06": 4.75}}}}, "easiest_uniform_route": {"r²SCAN+rVV10": "by the tetragonal structure", "r²SCAN": "by the tetragonal structure", "PBEsol": "by the tetragonal structure", "LDA": "by the tetragonal structure", "HSE06": "by the tetragonal structure"}, "lowest_free_path_found": {"search": "PET-MAD relaxed 14 paths, towards 3 reversed states. The one that was kept, by its r²SCAN+rVV10 top, began as the route across the cation planes, taken by single rows of oxygen. It has 9 high summits in PET-MAD, of which r²SCAN+rVV10 refined 1.", "barrier_meV_per_formula_unit": {"r²SCAN+rVV10": 25.5, "r²SCAN": 24.8, "PBEsol": 24.2, "LDA": 26.4, "HSE06": 26.1}, "PET-MAD": {"deepest_well_on_the_way_under_both_polar_states_meV_per_formula_unit": 32}, "r²SCAN+rVV10": {"barrier_eV_per_cell": 0.82, "barrier_over_the_lowest_uniform_one": 0.53, "rows_of_oxygen_at_the_top": {"under a fifth of the way": 0, "on their way": 1, "over four fifths of the way": 7}}, "top": {"r²SCAN+rVV10": {"a_b_c_A": [5.104, 4.903, 5.214], "angles_deg": [91.7, 90.2, 90.0], "volume_per_cation_site_A3": 32.61, "by_element": {"Y": {"coordination": 6.4, "bond_A": 2.24, "bader_charge_e": 2.23}, "Hf": {"coordination": 6.6, "bond_A": 2.102, "bader_charge_e": 2.71}, "Zr": {"coordination": 6.6, "bond_A": 2.119, "bader_charge_e": 2.68}, "O": {"coordination": 3.4, "bond_A": 2.113, "bader_charge_e": -1.35}}, "mean_anion_shifts_from_fluorite_A": {"tetragonal_along_a": 0.274, "polar_along_c": 0.919, "antipolar_along_c": 0.917}, "mean_stress_in_the_plane_GPa": -14.6}, "gap_eV": {"r²SCAN+rVV10": 4.0, "HSE06": 5.11}}}, "changes": {"from": "Hf0.5Zr0.5O2 with Y on 6.25% of the cation sites and compensating vacancies on 1.56% of the O sites, as a (001) film at 0% biaxial strain", "the barrier to uniform reversal by the tetragonal structure, in meV per formula unit": {"r²SCAN+rVV10": 0.8, "PBEsol": -2.2, "LDA": -4.8, "HSE06": -2.0, "methods_agree_on_the_sign": "too close to tell among these, but there is no value in r²SCAN", "note": "The other case's record lists a doubt on this."}, "the barrier to uniform reversal with the layers changing roles, in meV per formula unit": {"r²SCAN+rVV10": 4.9, "PBEsol": 2.3, "LDA": -1.3, "HSE06": 2.8, "methods_agree_on_the_sign": "too close to tell among these, but there is no value in r²SCAN", "note": "The other case's record lists a doubt on this."}, "the barrier to uniform reversal across the cation planes, in meV per formula unit": {"r²SCAN+rVV10": -35.7, "r²SCAN": -38.2, "PBEsol": -38.2, "LDA": -36.1, "HSE06": -43.9, "methods_agree_on_the_sign": "yes"}, "the barrier on the lowest free path found, in meV per formula unit": {"r²SCAN+rVV10": -8.6, "r²SCAN": -8.7, "PBEsol": -6.9, "LDA": -7.6, "HSE06": -9.1, "methods_agree_on_the_sign": "yes", "note": "The other case's record lists a doubt on this."}, "the polarisation that reverses by the tetragonal structure, in μC/cm²": {"r²SCAN+rVV10": 8.3, "r²SCAN": 8.9, "PBEsol": 7.9, "LDA": 6.4, "methods_agree_on_the_sign": "yes"}, "the polarisation that reverses across the cation planes, in μC/cm²": {"r²SCAN+rVV10": -1.3, "r²SCAN": -1.9, "PBEsol": -0.7, "LDA": 0.5, "methods_agree_on_the_sign": "no"}}, "r²SCAN+rVV10_structure_at_the_top_by_the_tetragonal_structure": {"cell_A": [[10.209, 0.0, 0.0], [0.0, 9.807, 0.0], [-0.025, -0.175, 10.368]], "fractional_positions": {"Y": "0.9912 0.0050 0.0260; 0.2510 0.5063 0.2805", "Hf": "0.9869 0.0087 0.5317; 0.0034 0.2508 0.7798; 0.9926 0.5025 0.5266; 0.0132 0.7510 0.2762; 0.2357 0.2420 0.5327; 0.2372 0.7418 0.5293; 0.5139 0.2402 0.2841; 0.5038 0.2502 0.7789; 0.5091 0.5103 0.0131; 0.4892 0.5069 0.5250; 0.5108 0.7405 0.2771; 0.7552 0.0101 0.7787; 0.7359 0.2473 0.0331; 0.7378 0.2450 0.5323; 0.7410 0.7512 0.0302", "Zr": "0.0142 0.2447 0.2807; 0.9957 0.5078 0.0297; 0.0070 0.7471 0.7777; 0.2564 0.0022 0.2747; 0.2545 0.0014 0.7744; 0.2373 0.2387 0.0148; 0.2537 0.5041 0.7768; 0.2433 0.7485 0.0262; 0.4946 0.0037 0.0244; 0.4871 0.0068 0.5274; 0.5060 0.7509 0.7722; 0.7639 0.0073 0.2815; 0.7618 0.5057 0.2791; 0.7599 0.5097 0.7769; 0.7413 0.7456 0.5254", "O": "0.1431 0.1244 0.1529; 0.1098 0.1086 0.4020; 0.1344 0.1133 0.6511; 0.1135 0.1247 0.8957; 0.1151 0.3715 0.1348; 0.1554 0.3574 0.3964; 0.0868 0.3612 0.6355; 0.1529 0.3668 0.8818; 0.1387 0.6253 0.1445; 0.1056 0.6198 0.4059; 0.1396 0.6129 0.6519; 0.1100 0.6185 0.8997; 0.1019 0.8670 0.1408; 0.1744 0.8537 0.3759; 0.0841 0.8577 0.6232; 0.1564 0.8631 0.8801; 0.3882 0.1600 0.1448; 0.3597 0.1412 0.4033; 0.3861 0.1369 0.6541; 0.3595 0.1269 0.8966; 0.4190 0.3946 0.3675; 0.3399 0.3893 0.6295; 0.3965 0.3766 0.9045; 0.3940 0.6156 0.1422; 0.3675 0.6483 0.4049; 0.3877 0.6350 0.6487; 0.3640 0.6301 0.8951; 0.3429 0.8979 0.1221; 0.4241 0.9030 0.3632; 0.3369 0.8908 0.6241; 0.4050 0.8859 0.8776; 0.6384 0.1104 0.1502; 0.6140 0.1089 0.4040; 0.6346 0.1175 0.6527; 0.6056 0.1270 0.8997; 0.5742 0.3591 0.1291; 0.6702 0.3512 0.3749; 0.5851 0.3605 0.6296; 0.6518 0.3755 0.8868; 0.6469 0.6132 0.1463; 0.6106 0.6073 0.3981; 0.6389 0.6145 0.6473; 0.6134 0.6278 0.8957; 0.5817 0.8512 0.1227; 0.6687 0.8486 0.3674; 0.5848 0.8596 0.6245; 0.6552 0.8746 0.8864; 0.8826 0.1472 0.1552; 0.8632 0.1418 0.4045; 0.8861 0.1427 0.6503; 0.8521 0.1484 0.8959; 0.8406 0.3957 0.1231; 0.9158 0.3971 0.3732; 0.8368 0.3951 0.6259; 0.9089 0.3991 0.8763; 0.8937 0.6397 0.1495; 0.8610 0.6391 0.3987; 0.8900 0.6394 0.6471; 0.8600 0.6431 0.9001; 0.8378 0.8893 0.1337; 0.9191 0.8971 0.3771; 0.8288 0.9025 0.6184; 0.9039 0.8964 0.8606"}}, "notes_on_the_results": {"doubts": ["In PET-MAD the free path passes through a structure 32 meV per formula unit below both polar states. The barrier that is given counts from the start, and the climb out of that structure is larger."]}, "run_times": ["tighter r²SCAN+rVV10 relaxations of the phases in our DFT code, 6 runs (95 atoms): 61 to 219 s each on 8 vCPUs (AMD EPYC 9755, Intel Xeon).", "one route's r²SCAN+rVV10 relaxations and elastic bands in our DFT code, with starts and steps from PET-MAD, 4 runs (95 atoms): 864 to 1,497 s each on 8 vCPUs (AMD EPYC, Intel Xeon).", "a search for paths with PET-MAD, and its r²SCAN+rVV10 saddles in our DFT code, 2 runs (95 atoms): 852 to 1,450 s each on 16 vCPUs (AMD EPYC, Intel Xeon).", "r²SCAN+rVV10 single points in our DFT code, with a search for lower electronic states and Bader charges (95 atoms): 2,168 s on 8 vCPUs (Intel Xeon).", "the phases, bands and saddle relaxed again in r²SCAN, in our DFT code, with steps from PET-MAD (95 atoms): 2,373 s on 8 vCPUs (Intel Xeon).", "tighter r²SCAN relaxations of the phases in our DFT code (95 atoms): 441 s on 8 vCPUs (Intel Xeon).", "r²SCAN single points in our DFT code, with a search for lower electronic states (95 atoms): 1,078 s on 8 vCPUs (Intel Xeon).", "the phases, bands and saddle relaxed again in PBEsol, in our DFT code, with steps from PET-MAD (95 atoms): 1,293 s on 8 vCPUs (AMD EPYC).", "tighter PBEsol relaxations of the phases in our DFT code (95 atoms): 187 s on 8 vCPUs (AMD EPYC).", "PBEsol single points in our DFT code, with a search for lower electronic states (95 atoms): 280 s on 8 vCPUs (Intel Xeon).", "the phases, bands and saddle relaxed again in LDA, in our DFT code, with steps from PET-MAD (95 atoms): 2,194 s on 8 vCPUs (Intel Xeon).", "tighter LDA relaxations of the phases in our DFT code (95 atoms): 221 s on 8 vCPUs (Intel Xeon).", "LDA single points in our DFT code, with a search for lower electronic states (95 atoms): 230 s on 8 vCPUs (Intel Xeon).", "HSE06 single points in our DFT code, with a search for lower electronic states (95 atoms): 3,496 s on 16 vCPUs (Intel Xeon).", "r²SCAN+rVV10 single points in our DFT code, with a search for lower electronic states and Berry phases (95 atoms): 2,695 s on 8 vCPUs (Intel Xeon).", "r²SCAN single points in our DFT code, with a search for lower electronic states and Berry phases (95 atoms): 4,887 s on 8 vCPUs (Intel Xeon).", "PBEsol single points in our DFT code, with a search for lower electronic states and Berry phases (95 atoms): 661 s on 8 vCPUs (Intel Xeon).", "LDA single points in our DFT code, with a search for lower electronic states and Berry phases (95 atoms): 472 s on 8 vCPUs (AMD EPYC)."]}